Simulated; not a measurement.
{"formula": "Ca3Cr2Si3O12", "space_group": "Ia-3d", "property": "relaxed structure and ground state", "method": {"name": "r²SCAN+D3", "program": "dft", "in_general": "The crystal is relaxed with density functional theory in a plane-wave PAW code, using r²SCAN+D3, with spin. That is r²SCAN, a meta-GGA functional, with the D3(BJ) correction for dispersion forces. DFT starts from a learned potential's guess (PET-MAD or PET-OMat) where that lies near the starting structure, and from the starting structure too where the guess goes far. A few collinear magnetic orders are tried wherever a moment survives, and the relaxation keeps the starting symmetry unless such an order lowers it. All this is at 0 K, for perfectly ordered crystals, without zero-point energy, spin–orbit coupling or a Hubbard U. D3 adds an attraction between pairs of atoms, whose strength goes by their elements and their numbers of neighbours. It is used with Becke–Johnson damping and without its three-body term. D4 has one, but its pair terms differ too, since they depend on charges and have other fitted numbers. In the binding between layers, chains or molecules, that difference outweighed the triples in about half of 38 crystals that we compared. For some elements the pairs' strength can change abruptly with the number of neighbours, which put steps of up to 75 meV per atom in the energies of their measured crystals as we scaled the cells. Such steps turned up with Cr, Mn, Fe, Co, Ni, Ge, Mo, Tc, Ru, Pd, In, Sn, W, Re, Tl and Pb, though seldom with some of them."}, "notes": ["The dispersion term of r²SCAN+D3 can change abruptly with an atom's number of neighbours. As we scaled measured crystals' cells, this put steps of up to 53 meV per atom in the energies of some with Cr. We didn't check this crystal or its elements' references for such a step. One could make its cell and energy wrong."], "structure": {"cell": {"a": 11.964}, "sites": [["Ca", "24c", 0.125, 0, 0.25], ["Cr", "16a", 0, 0, 0], ["Si", "24d", 0.375, 0, 0.25], ["O", "96h", 0.0392, 0.0482, 0.6544]], "relaxed_in": "r²SCAN+D3", "starting_structure": "a measured one from the Crystallography Open Database", "before_relaxation": {"space_group": "Ia-3d", "cell": {"a": 11.997}, "sites": [["Ca", "24c", 0.125, 0, 0.25], ["Cr", "16a", 0, 0, 0], ["Si", "24d", 0.375, 0, 0.25], ["O", "96h", 0.0392, 0.0477, 0.6543]]}}, "values": {"volume_Å3_per_atom": 10.7, "density_g_per_cm3": 3.88, "formation_energy_eV_per_atom": -3.14, "band_gap_eV": 3.39, "least_direct_gap_eV": 3.39, "magnetic_order": "antiferromagnetic", "net_spin_moment_μB_per_formula_unit": 0.0, "largest_atomic_spin_moment_μB": 2.43}, "measured": ["Measured at an unlisted temperature: a = 11.997 Å (Andrut and Wildner, Physics and Chemistry of Minerals, 2002; COD 9007149). The relaxed volume is 0.8% smaller. In the measured cell, the relaxed fractional coordinates put every atom within 0.01 Å of its measured place."], "notes_on_the_results": {"notes": ["Relaxed Ca₃Cr₂Si₃O₁₂: space group Ia-3d, 80 atoms in the primitive cell, 10.70 Å³ per atom, 3.88 g/cm³", "Neighbours: Ca has 8 O (4 at 2.34 and 4 at 2.48 Å). Cr has 6 O at 1.99 Å [CrO₆ octahedron]. Si has 4 O at 1.64 Å [SiO₄ tetrahedron, angles 103 to 113°]. O has 1 Si at 1.64 Å, 1 Cr at 1.99 Å (Si–O–Cr 134°) and 2 Ca at 2.34 and 2.48 Å. The shortest Ca–Si distance is 2.99 Å, Ca–Cr 3.34 Å, Cr–Si 3.34 Å, Ca–Ca 3.66 Å and Si–Si 3.66 Å.", "Formation energy: −3.140 eV per atom, from fcc Ca (space group Fm-3m), antiferromagnetic bcc Cr (space group Im-3m), Si (space group Fd-3m) and O₂ molecules.", "Magnetism: antiferromagnetic, with no net moment. Spins are opposed in all of the Cr–Cr pairs at 5.18 Å and in none at 5.98 Å. The spins form alternating (100) layers, 3.0 Å apart. The moments within atomic spheres, whose radii are about 0.4 of each atom's shortest bond and so grow with it, are Cr ±2.43 μB.", "This is the lowest state found from 16 collinear starts. On the structure relaxed from parallel spins, rougher runs with fewer k-points give the states these energies in meV per Cr, by the share of Cr–Cr pairs that are opposed: this order (all at 5.18 Å and none at 5.98 Å), −1.8; 3/4 at 5.18 Å and 1/4 at 5.98 Å, −0.9; half at 5.18 Å and 1/3 at 5.98 Å, −0.4; 5/8 at 5.18 Å and half at 5.98 Å, −0.3; parallel, 0. With the full k-points, and relaxed only where that promised a gain, this state lies 1.7 meV per Cr below parallel spins. Relaxing this order promised next to no gain, so its structure is the one to which the parallel start relaxed. The list leaves out further states, from 0.0 up.", "Band gap (r²SCAN+D3): 3.39 eV, direct, at H. The conduction bands are as low at a point near k = (0.61, 0, 0), to within 0.01 eV. Here k is in the reciprocal axes of the conventional cell."]}, "run_times": {"this_calculation": ["The learned potential PET-OMat, first guess at the structure, which DFT may not use (80 atoms): 15 s on 4 vCPUs (Intel Xeon).", "r²SCAN+D3 single point, 19 runs (spin-polarised): from 10 s (80 atoms, 2×2×2 k-mesh, light settings) to 76 s (80 atoms, 4×4×4 k-mesh) on 16 vCPUs (AMD EPYC), summing to 7.3 min.", "r²SCAN+D3 single point (80 atoms, 2×2×2 k-mesh, light settings): 17 s on 4 vCPUs (AMD EPYC).", "r²SCAN+D3 relaxation (80 atoms, 3×3×3 k-mesh, spin-polarised, 5 steps): 25 s on 16 vCPUs (AMD EPYC).", "r²SCAN+D3 single point with band energies, 2 runs (80 atoms, 4×4×4 k-mesh, spin-polarised): 88 s (bands at 12 k-points) and 93 s (bands at 8 k-points) on 16 vCPUs (AMD EPYC).", "s-dftd3, D3 dispersion energies at several volumes (80 atoms): 1 s on 4 vCPUs (Intel Xeon).", "Together these used 2.9 vCPU-hours."]}}